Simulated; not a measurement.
{"formula": "LaRhPd", "space_group": "Imma", "property": "plasma frequency and Fermi velocity", "method": {"name": "r²SCAN", "program": "The DFT code and BoltzTraP2 26.3.1", "known_error": "In our tests on 28 metals, its plasma frequencies missed the measured ones by 13% in the median and were mostly too high, most of all in the magnets Fe and FeSn, at 1.7 and 2.6 times the measured."}, "notes": ["BoltzTraP2 interpolated the bands from 729 irreducible k-points. The sums over the Fermi surface are at 300 K, without spin–orbit coupling. The plasma frequency is Drude's, unscreened. All electrons are taken to have one mean free path λ, which isn't calculated. Correlations that make electrons heavier are left out."], "structure": {"cell": {"a": 5.411, "b": 5.498, "c": 7.743}, "sites": [["La", "4e", 0, 0.25, 0.6274], ["Rh", "4a", 0, 0, 0], ["Pd", "4c", 0.25, 0.25, 0.25]], "relaxed_in": "r²SCAN", "starting_structure": "a calculated one from the Alexandria database"}, "values": {"plasma_frequency_eV": 3.41, "rms_fermi_velocity_1e5_m_per_s": 3.9, "resistivity_times_mean_free_path_1e-16_ohm_m2": 17.0, "lowest_plasma_frequency_eV": 3.28, "highest_plasma_frequency_eV": 3.64, "resistivity_times_mean_free_path_along_best_axis_1e-16_ohm_m2": 15.1, "resistivity_times_mean_free_path_along_worst_axis_1e-16_ohm_m2": 18.1}, "ground_state": {"method": "r²SCAN", "program": "dft", "energy_above_hull_meV_per_atom": 36, "magnetic_order": "none"}, "notes_on_the_results": {"notes": ["The plasma frequency is 3.64 eV along b, 3.29 along c and 3.28 along a, with a root mean square of 3.41. On their own k-mesh, these sums have 0.56 states per eV and atom at the Fermi level.", "The resistivity times λ is 15.1 × 10⁻¹⁶ Ω m² along b, 18.1 along a and 18.1 along c, with a harmonic mean of 17.0."]}, "run_times": {"this_property": ["r²SCAN single point with band energies (6 atoms, 384 k-points, bands at 110 k-points): 17 s on 4 vCPUs (AMD EPYC).", "r²SCAN single point with band energies, 4 runs (6 atoms, 384 k-points): from 10 s (bands at 280 k-points) to 16 s (bands at 320 k-points) on 16 vCPUs (AMD EPYC), summing to 49 s.", "BoltzTraP2, band interpolation and Boltzmann transport, 3 runs (6 atoms, 6 bands): from 5 s (110 irreducible k-points) to 7 s (729 irreducible k-points) on 4 vCPUs (AMD EPYC), summing to 17 s.", "Together these used 15 vCPU-minutes."]}}